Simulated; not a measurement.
{"formula": "HfCuSi", "space_group": "I4/mmm", "property": "electric field gradients and quadrupole couplings", "method": {"name": "r²SCAN", "program": "dft", "known_error": "In our tests on 74 crystals, 83 quadrupole couplings of various elements lay typically 10% from the measured ones, and within 25% four times in five, though small ones can be far off."}, "notes": ["The gradients are for atoms at rest. Vzz is the tensor's principal value of largest size. A coupling is the size of eQVzz/h, for the isotope's tabulated quadrupole moment Q (Stone, IAEA, INDC(NDS)-0833, 2021).", "Spin–orbit coupling is left out, which can move the gradients at and beside Hf. In our tests it moved some heavy elements' by next to nothing, and Bi's in Bi₂Se₃ by over half."], "caution": "Some of these results are doubtful; see the notes after them.", "values": {"sites": {"Hf": {"Vzz_1e21_V_per_m2": -0.62, "asymmetry": 0.0, "isotope": "177Hf", "quadrupole_coupling_size_MHz": 50.5, "highest_NQR_line_MHz": 10.8}, "Cu": {"Vzz_1e21_V_per_m2": 1.61, "asymmetry": 0.66, "Vzz_axis": "at right angles to c", "isotope": "63Cu", "quadrupole_coupling_size_MHz": 8.57, "highest_NQR_line_MHz": 4.59}, "Si": {"Vzz_1e21_V_per_m2": 1.76, "asymmetry": 0.0}}}, "structure": {"cell": {"a": 3.706, "c": 13.211}, "sites": [["Hf", "4e", 0, 0, 0.1719], ["Cu", "4c", 0, 0.5, 0], ["Si", "4e", 0, 0, 0.3781]], "relaxed_in": "r²SCAN", "starting_structure": "a guess, made by putting other elements into another crystal's structure, and relaxing or resizing it with learned potentials"}, "ground_state": {"method": "r²SCAN", "program": "dft", "energy_above_hull_meV_per_atom": 0, "magnetic_order": "none"}, "notes_on_the_results": {"notes": ["By Löwdin's projections, Cu's d orbitals hold 9.67 electrons, and dxy + dx²−y² − (dxz + dyz)/2 − dz² is +0.02, with z along the axis of Vzz. These counts move charge from anions to cations, so they compare only between sites with like neighbours, and to about 0.03 electron. A positive imbalance makes Vzz more positive, but uneven p orbitals, which aren't counted, often outweigh it.", "At Hf and Si, a coarser mesh of k-points may change the gradient by up to a quarter, or by 0.04 × 10²¹ V/m² where it is small."]}, "run_times": {"this_property": ["r²SCAN single point with electric field gradients (6 atoms, 4,608 k-points): 21 s on 16 vCPUs (Intel Xeon).", "r²SCAN single point with electric field gradients (6 atoms, 2,304 k-points): 33 s on 4 vCPUs (Intel Xeon).", "r²SCAN single point (6 atoms, 1,125 k-points): 24 s on 4 vCPUs (Intel Xeon).", "Together these used 9.4 vCPU-minutes."]}}